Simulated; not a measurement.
{"formula": "AuGa2", "space_group": "Fm-3m", "property": "surface energy and work function", "of": {"face": "(1 1 0)", "termination": "AuGa2, with AuGa2 at 2.16 Å beneath it as cut"}, "method": {"name": "r²SCAN on a slab", "program": "dft", "known_error": "In our r²SCAN tests, work functions were 0.2 eV too low on average and up to 0.7 (37 faces of 16 crystals), and five elements' mean surface energies within 21% of measurement; compounds' are untested."}, "notes": ["The surface stress is rough: in our test on one face of a metal, it went from 0.8 to 1.9 N/m with the mesh and the thickness.", "The cut breaks 15.2 Au–Ga (2.64 Å) and 15.2 Ga–Ga (3.05 Å) bonds per nm², for the two new faces together.", "The slab is bare and stoichiometric. A learned potential (PET-OMat) chose its cut and starting positions, from which r²SCAN relaxed it. A reconstruction may have been missed, and no other thickness was tried.", "The values leave out spin–orbit coupling."], "structure": {"cell": {"a": 6.099}, "sites": [["Au", "4a", 0, 0, 0], ["Ga", "8c", 0.25, 0.25, 0.25]], "relaxed_in": "r²SCAN", "starting_structure": "a measured one from the Crystallography Open Database", "slab": {"atoms": 21, "thickness_A": 15.1, "surface_cell": {"a": 4.31, "b": 6.1, "gamma": 90.0}}}, "values": {"surface_energy_J_per_m2": 0.85, "work_function_eV": 4.6, "tensile_surface_stress_averaged_over_directions_N_per_m": 1.9, "outer_atoms_move_out_from_slab_middle_A": {"Au": -0.02, "Ga": 0.12}}, "ground_state": {"method": "r²SCAN", "program": "dft", "energy_above_hull_meV_per_atom": 0, "magnetic_order": "none"}, "notes_on_the_results": {"notes": ["Another cut of this face gives 0.82 J/m²."]}, "run_times": {"this_property": ["The learned potential PET-OMat, first guess at the structure, which DFT may not use (3 atoms): 8 s on 4 vCPUs (AMD EPYC).", "The learned potential PET-OMat, screening and relaxations of candidate slabs, 3 runs (at most 112 atoms): from 35 s (1 face) to 83 s (7 faces) on 16 vCPUs, summing to 2.8 min.", "r²SCAN relaxation in a fixed cell, 4 runs (cell with vacuum): from 9 s (12 atoms, 81 k-points, 4 steps) to 48 s (42 atoms, 27 k-points, 4 steps) on 16 vCPUs (AMD EPYC), summing to 2.0 min.", "r²SCAN single point, 4 runs: from 19 s (12 atoms, 169 k-points, cell with vacuum) to 48 s (3 atoms, 3,627 k-points) on 4 vCPUs (AMD EPYC), summing to 2.3 min.", "r²SCAN single point, 4 runs: from 22 s (21 atoms, 117 k-points, cell with vacuum) to 72 s (42 atoms, 65 k-points, cell with vacuum) on 16 vCPUs (AMD EPYC), summing to 3.3 min.", "Together these used 2.3 vCPU-hours.", "These runs were for 4 cuts of its faces together."]}}